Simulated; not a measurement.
{"formula": "SrAu2GaSn", "space_group": "I-4m2", "property": "Mössbauer parameters", "of": {"nucleus": "119Sn"}, "method": {"name": "r²SCAN", "program": "dft", "known_error": "In our tests its isomer shifts missed 27 measured ones by 0.12 mm/s on average, and its splittings were typically a quarter off, and too large for tin(II)."}, "notes": ["The parameters are for atoms at rest. Velocities are for the γ ray of 23.87 keV. The splitting has the sign of eQVzz, for the excited level's tabulated quadrupole moment Q of −132 mb (Stone, IAEA, INDC(NDS)-0833, 2021).", "The isomer shift is against CaSnO₃ or SnO₂, from the density at the nucleus by a straight line that is fitted to the measured shifts of 27 sites. How well it ranks similar crystals hasn't been tested.", "Spin–orbit coupling is left out, which can move the gradients at and beside Au and Sn. In our tests it moved some heavy elements' by next to nothing, and Bi's in Bi₂Se₃ by over half."], "values": {"sites": {"Sn": {"isomer_shift_mm_per_s": 1.98, "quadrupole_splitting_mm_per_s": 0.82, "Vzz_1e21_V_per_m2": -9.84, "asymmetry": 0, "Vzz_axis": "along c"}}}, "structure": {"cell": {"a": 4.48, "c": 11.719}, "sites": [["Sr", "2a", 0, 0, 0], ["Au", "4e", 0, 0, 0.3823], ["Ga", "2c", 0, 0.5, 0.25], ["Sn", "2d", 0, 0.5, 0.75]], "relaxed_in": "r²SCAN", "starting_structure": "a calculated one from the Alexandria database"}, "ground_state": {"method": "r²SCAN", "program": "dft", "energy_above_hull_meV_per_atom": 53, "magnetic_order": "none"}, "notes_on_the_results": {"notes": ["By Löwdin's projections, Sn's valence shell holds 1.42 s and 2.77 p electrons, of which the p orbital along the axis of Vzz holds 1.06 electrons, and the two across it 0.86 each on average. These counts move charge from anions to cations, so they compare only between sites with like neighbours, and to about 0.03 electron. In our tests an imbalance of under 0.2 electron followed the gradient poorly. In a few test crystals an s electron was worth about +3.6 mm/s of shift, and a p electron −0.4.", "The remaining notes are on the crystal's structure and ground state.", "The crystal lies 53 meV per atom above another structure of this formula, one from OQMD in space group P4/nmm."]}, "run_times": {"this_property": ["r²SCAN single point with electric field gradients (5 atoms, 3,888 k-points): 10 s on 16 vCPUs (AMD EPYC).", "r²SCAN single point with electric field gradients (5 atoms, 1,600 k-points): 57 s on 4 vCPUs (Intel Xeon).", "r²SCAN single point (5 atoms, 864 k-points): 50 s on 4 vCPUs (Intel Xeon).", "Together these used 9.8 vCPU-minutes."]}}